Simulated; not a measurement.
{"formula": "Mg5Ga", "space_group": "Cmmm", "property": "electric field gradients and quadrupole couplings", "method": {"name": "r²SCAN", "program": "dft", "known_error": "In our tests on 74 crystals, 83 quadrupole couplings of various elements lay typically 10% from the measured ones, and within 25% four times in five, though small ones can be far off."}, "notes": ["The gradients are for atoms at rest. Vzz is the tensor's principal value of largest size. A coupling is the size of eQVzz/h, for the isotope's tabulated quadrupole moment Q (Stone, IAEA, INDC(NDS)-0833, 2021). A site's number counts its element's sites in the structure's order."], "caution": "Some of these results are doubtful; see the notes after them.", "values": {"sites": {"Mg1": {"Vzz_1e21_V_per_m2": -0.27, "asymmetry": 0.18, "isotope": "25Mg", "quadrupole_coupling_size_MHz": 1.28, "highest_NQR_line_MHz": 0.382}, "Mg2": {"Vzz_1e21_V_per_m2": -0.13, "asymmetry": 0.49, "isotope": "25Mg", "quadrupole_coupling_size_MHz": 0.633, "highest_NQR_line_MHz": 0.182}, "Mg3": {"Vzz_1e21_V_per_m2": -0.13, "asymmetry": 0.27, "isotope": "25Mg", "quadrupole_coupling_size_MHz": 0.605, "highest_NQR_line_MHz": 0.179}, "Ga": {"Vzz_1e21_V_per_m2": 1.52, "asymmetry": 0.38, "Vzz_axis": "along b", "isotope": "69Ga", "quadrupole_coupling_size_MHz": 6.3, "highest_NQR_line_MHz": 3.23}}}, "structure": {"cell": {"a": 4.394, "b": 13.042, "c": 4.389}, "sites": [["Mg", "2a", 0, 0, 0], ["Mg", "4i", 0, 0.3378, 0], ["Mg", "4j", 0, 0.1597, 0.5], ["Ga", "2c", 0.5, 0, 0.5]], "relaxed_in": "r²SCAN", "starting_structure": "a calculated one from the Alexandria database"}, "ground_state": {"method": "r²SCAN", "program": "dft", "energy_above_hull_meV_per_atom": 41, "magnetic_order": "none"}, "notes_on_the_results": {"notes": ["At Ga, a coarser mesh of k-points changes the gradient by 12%.", "By Löwdin's projections, Ga's p orbital along the axis of Vzz holds 1.21 electrons, and the two across it 1.23 each on average. These counts move charge from anions to cations, so they compare only between sites with like neighbours, and to about 0.03 electron. In our tests an imbalance of under 0.2 electron followed the gradient poorly.", "At Mg1, Mg2 and Mg3, a coarser mesh of k-points may change the gradient by up to a quarter, or by 0.04 × 10²¹ V/m² where it is small."]}, "run_times": {"this_property": ["r²SCAN single point with electric field gradients (6 atoms, 3,300 k-points): 16 s on 16 vCPUs (Intel Xeon).", "r²SCAN single point with electric field gradients (6 atoms, 1,536 k-points): 36 s on 4 vCPUs (Intel Xeon).", "r²SCAN single point (6 atoms, 672 k-points): 20 s on 4 vCPUs (Intel Xeon).", "Together these used 8.0 vCPU-minutes."]}}